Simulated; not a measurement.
{"step": "Ni(cyclo[CCHCHCHCH])(NO)* → Ni(NO)* + cyclo[CCHCHCHCH]*", "face": "NiSi(010)", "about": "Part of a network of reactions for the thermal atomic layer deposition of NiSi on itself. The slab was cut from the crystal at rev-vdW-DF2's lattice (a = 5.156, b = 3.364, c = 5.600 Å), and is 6.7 Å thick, with its lowest 40% of atoms held and Ni and Si outermost. In rev-vdW-DF2 its surface energy is 16% above that of the lowest face that was tried, (111), at chemical potentials midway between those of the film's equilibria with its two neighbouring solids. In rev-vdW-DF2's tests of this slab with Cl, CO and an adatom, a finer k-mesh than the energies' moved an energy of adsorption by up to 0.01 eV (0.9%), a wider cell (where the site was the same) by 0.05 eV (3.9%), and more held layers by 0.03 eV (2.3%), where the percentages are of those energies' mean size. Large adsorbates in the wide cell also shift the top atoms sideways, by up to 0.5 Å, which those tests don't cover. ", "method": "Plane-wave PAW DFT in our DFT code. rev-vdW-DF2 made the structures and vibrations, from starts that learned potentials proposed, and r²SCAN+rVV10, optB88-vdW and RPBE are single points on those structures. optB88-vdW is close kin to rev-vdW-DF2, so their agreement shows little, and RPBE has no dispersion, so it binds large fragments too weakly. A star marks what is adsorbed. Each fragment is alone in its cell on a clean face, where a film that grows is crowded and rough. Energies are electronic, with no zero-point energy unless they say so. The slab is Ni40Si40, with its lowest 32 atoms held, in a cell of 1.16 nm² by 22.5 Å, with a dipole correction. Its k-mesh is 2×2 shifted for structures and 3×3 shifted for energies, which are extrapolated from a Gaussian smearing of 0.2 eV. Each energy had a search for lower electronic states. rev-vdW-DF2's also tested for a magnet, and the other methods have spin only where it found one. Wavenumbers are with the slab held still, so by the reduced mass the stretch of a bond to one of its atoms is too low, by up to about half where that atom is much the lighter. Reactants and products are each at their lowest found, and apart, from runs that aren't among those timed here. Atoms count as bonded within 1.22 times the sum of their covalent radii plus 0.1 Å, and hollows of different stacking aren't told apart.", "search": "The learned potential PET-MAD began 64 scans, and refined the lowest, which it also tried at 24 other places. Another learned potential climbed from 32 copies of the lowest tops. DFT tried 1 of the lowest paths, and a lower one may exist. Moves between sites and conformers are taken to be faster than the step. One calculator jumped between all these structures, which is the likely cause of any warning on its trajectory's energy.", "known_errors": ["Against 15 barriers of small molecules on Ru, Rh, Ir and NiAl, derived from measurements (three are those of functionals that match molecular beams, one of them RPBE), the mean absolute error was 0.41 eV (46% of the mean size) in rev-vdW-DF2, 0.50 (55%) in r²SCAN+rVV10, 0.35 (39%) in optB88-vdW and 0.16 (18%) in RPBE. On average rev-vdW-DF2 put the 7 from the gas 0.56 eV (77%) too low, the 5 splittings on the surface 0.29 eV (31%) too low and the 3 recombinations 0.28 eV (22%) too high. In rev-vdW-DF2, 29 differences between them of over 0.2 eV (0.87 on average) were 58% off, and 86% had the right sign. So rev-vdW-DF2 missed our pass mark (0.2 eV and 25%, with differences under 50% off and 85% right in sign). RPBE met it. Trends between faces are barely tested. No measured case had a halogen, a precursor or a large ligand, or was on Mo or a silicide.", "In all 26 whole reactions that were checked against tabulated enthalpies (of metal halides, carbonyls and RuO₄), all four methods put the way from the gaseous precursor to the film too far uphill, by a mean 1.6 to 1.9 eV a molecule (47% to 57% of the mean size). Their spread doesn't show this error, and how it's shared among the steps is unknown.", "A random 162 steps were searched again on PET-MAD alone, about three times as hard and from another seed. In rev-vdW-DF2 its top was over 0.1 eV lower (about 14% of a typical barrier) in 24, and that much higher in 11. Only 10 of the lower ones were converged saddles that lead to the products, and those were at most 0.5 eV lower.", "As a test of the program alone, VASP made r²SCAN+rVV10 single points on the same structures for 1099 steps of smaller fragments without spin. Its barriers differed from our DFT code's by a mean 0.004 eV (0.6% of their mean size), and by at most 0.03."], "outcome": "The top is a saddle that was converged on DFT's forces, with a negative curvature along its mode. DFT relaxations from its two sides gave the structures before and after it. Those could stop at 0.05 eV/Å, so either may be a shelf and no true minimum.", "top_above_the_reactants_eV": {"rev-vdW-DF2": 0.11, "r²SCAN+rVV10": 0.08, "optB88-vdW": 0.1, "RPBE": 0.05, "range": "0.06 eV, of values near zero (0.03 eV without RPBE)"}, "reaction_energy_eV": {"rev-vdW-DF2": -0.06, "r²SCAN+rVV10": -0.11, "optB88-vdW": -0.03, "RPBE": -0.23, "range": "0.20 eV, 186% of their mean size (0.08 eV without RPBE)", "signs": "too near zero to tell"}, "rates": {"about": "By transition-state theory, at kT/h over the highest in free energy of the top and the two sides, with no tunnelling, diffusion or count of equivalent paths. Where two fragments meet, a constant is per site, and is to be multiplied by both coverages. The adsorbate's atoms vibrate harmonically on a rigid slab, with imaginary modes and those under 50 cm⁻¹ raised to that, which understates the entropy of what is loosely bound.", "°C": [200, 300, 400], "forward": {"rev-vdW-DF2_zero_point_change_to_the_top_eV": 0.01, "rev-vdW-DF2_prefactor_over_the_top_at_300_°C_per_s": "3.6e+12", "log10_rate_constant_per_s": {"rev-vdW-DF2": [11.3, 11.5, 11.7], "r²SCAN+rVV10": [11.5, 11.7, 11.8], "optB88-vdW": [11.3, 11.5, 11.7], "RPBE": [11.8, 12.0, 12.0], "range": [0.5, 0.5, 0.3], "range_without_RPBE": [0.2, 0.2, 0.1]}}, "backward": {"rev-vdW-DF2_zero_point_change_to_the_top_eV": -0.01, "rev-vdW-DF2_prefactor_over_the_top_at_300_°C_per_s": "4.2e+12", "log10_rate_constant_per_s": {"rev-vdW-DF2": [11.0, 11.3, 11.5], "r²SCAN+rVV10": [10.6, 11.0, 11.3], "optB88-vdW": [11.3, 11.6, 11.8], "RPBE": [9.7, 10.2, 10.6], "range": [1.6, 1.4, 1.2], "range_without_RPBE": [0.7, 0.6, 0.5]}}}, "in_rev-vdW-DF2": {"apart": {"Ni(cyclo[CCHCHCHCH])(NO)*": "Ni to 2 Ni and 1 Si; C to 1 Ni and 2 Si; C to 1 Ni; C to 1 Si; N to 1 Si; O to 1 Si", "Ni(NO)*": "Ni to 4 Ni and 3 Si; N to 1 Si; O to 1 Si", "cyclo[CCHCHCHCH]*": "C to 2 Si; C to 1 Si; C to 1 Ni"}, "along_the_path": {"before": {"eV_against_the_top_on_the_structures_mesh": -0.11, "parting_Ni1–C5_Å": 2.34, "bonded": "Ni to 2 Ni and 1 Si; C to 1 Ni and 2 Si; C to 1 Ni; C to 1 Si; N to 1 Si; O to 1 Si"}, "top": {"eV_against_the_top_on_the_structures_mesh": 0.0, "parting_Ni1–C5_Å": 3.2, "bonded": "Ni to 2 Ni and 3 Si; C to 2 Si; C to 1 Ni; C to 1 Si; N to 1 Si; O to 1 Si"}, "after": {"eV_against_the_top_on_the_structures_mesh": -0.12, "parting_Ni1–C5_Å": 3.72, "bonded": "Ni to 4 Ni and 3 Si; C to 2 Si; C to 1 Ni; C to 1 Si; N to 1 Si; O to 1 Si"}}, "at_the_top": {"bonds_to_the_slab_Å": {"Ni1–Si(s)": [2.21, 2.66, 2.67], "Ni1–Ni(s)": [2.38, 2.47], "C2–Si(s)": [1.91, 2.39], "C3–Ni(s)": [2.29], "C9–Si(s)": [1.98], "N11–Si(s)": [1.76], "O12–Si(s)": [1.73]}, "own_bonds_Å": {"C2–C3": 1.42, "C3–C5": 1.45, "C5–C7": 1.37, "C2–C9": 1.5, "C7–C9": 1.46, "Ni1–N11": 1.83, "N11–O12": 1.46}, "bader_charge_e": -2.94, "bader_charges_e": {"Ni1": 0.15, "C2": -0.75, "C3": -0.1, "C5": -0.03, "C7": -0.03, "C9": -0.54, "N11": -0.91, "O12": -0.95}, "work_function_eV": {"clean": 5.01, "with_it": 4.77}, "d_band_centre_of_the_bonded_atoms_when_clean_eV": -1.77, "largest_move_of_a_slab_atom_Å": 0.23, "wavenumbers_cm-1": "35i 98 124 157 171 191 224 241 258 269 314 428 513 555 597 612 729 737 790 811 820 848 893 973 997 1031 1082 1165 1216 1324 1346 1478 3015 3102 3116 3135", "structure_Å": "Ni1 0.00 0.00 0.99; C2 -4.04 1.11 1.31; C3 -2.90 1.55 2.03; H4 -2.55 2.58 2.08; C5 -2.48 0.51 2.95; H6 -1.64 0.61 3.64; C7 -3.28 -0.58 2.79; H8 -3.20 -1.53 3.32; C9 -4.24 -0.32 1.72; H10 -5.27 -0.71 1.78; N11 1.33 -1.21 1.35; O12 1.08 -2.65 1.50; Si(s) -0.60 0.14 -1.60; Si(s) 2.37 -0.70 0.02; Si(s) 0.26 2.01 0.10; Ni(s) -1.99 1.07 -0.01; Ni(s) -1.31 -1.52 -0.29; Si(s) -3.43 -0.78 -0.02; Si(s) -5.25 1.91 0.07; Si(s) 0.23 -3.14 0.08"}}, "doubts": ["Some of these results are doubtful; see the notes after them."], "notes_on_the_results": {"doubts": ["Ni(cyclo[CCHCHCHCH])(NO)* has a ring that lies on the slab, and holds its Ni by only one carbon, so it's well on the way to splitting."]}, "run_times": ["a search for a fragment's poses with the learned potential PET-MAD (92 atoms): 827 s on 16 vCPUs (Intel Xeon).", "a search for a step's saddles with the learned potential PET-MAD (92 atoms): 4,977 s on 16 vCPUs (AMD EPYC).", "rev-vdW-DF2 search for a saddle and its ends in our DFT code, with the learned potential PET-MAD choosing the steps (92 atoms): 729 s on 16 vCPUs (AMD EPYC).", "rev-vdW-DF2 relaxation of a slab in our DFT code (80 atoms): 40 s on 16 vCPUs (Intel Xeon).", "rev-vdW-DF2 single point on a slab in our DFT code, with a search for lower electronic states, 3 runs (80 to 92 atoms): 25 to 812 s each on 16 vCPUs (AMD EPYC, Intel Xeon).", "r²SCAN+rVV10 single point on a slab in our DFT code, with a search for lower electronic states, 2 runs (80 to 92 atoms): 243 to 258 s each on 16 vCPUs (Intel Xeon).", "optB88-vdW single point on a slab in our DFT code, with a search for lower electronic states, 2 runs (80 to 92 atoms): 48 to 67 s each on 16 vCPUs (AMD EPYC, Intel Xeon).", "RPBE single point on a slab in our DFT code, with a search for lower electronic states, 2 runs (80 to 92 atoms): 28 to 33 s each on 16 vCPUs (AMD EPYC).", "searches for saddles and their ends with a learned potential, and not DFT (92 atoms): 25 s on one shared H100.", "rev-vdW-DF2 force constants of an adsorbate by finite differences in our DFT code, 2 runs (92 atoms): 555 to 692 s each on 16 vCPUs (AMD EPYC)."]}